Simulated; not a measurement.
{"formula": "ScZnGe", "space_group": "Pnma", "property": "electric field gradients and quadrupole couplings", "method": {"name": "r²SCAN", "program": "dft", "known_error": "In our tests on 74 crystals, 83 quadrupole couplings of various elements lay typically 10% from the measured ones, and within 25% four times in five, though small ones can be far off."}, "notes": ["The gradients are for atoms at rest. Vzz is the tensor's principal value of largest size. A coupling is the size of eQVzz/h, for the isotope's tabulated quadrupole moment Q (Stone, IAEA, INDC(NDS)-0833, 2021)."], "caution": "Some of these results are doubtful; see the notes after them.", "values": {"sites": {"Sc": {"Vzz_1e21_V_per_m2": -0.92, "asymmetry": 0.11, "Vzz_axis": "along a", "isotope": "45Sc", "quadrupole_coupling_size_MHz": 4.89, "highest_NQR_line_MHz": 1.05}, "Zn": {"Vzz_1e21_V_per_m2": 2.41, "asymmetry": 0.17, "isotope": "67Zn", "quadrupole_coupling_size_MHz": 7.12, "highest_NQR_line_MHz": 2.12}, "Ge": {"Vzz_1e21_V_per_m2": 8.17, "asymmetry": 0.24, "isotope": "73Ge", "quadrupole_coupling_size_MHz": 38.7, "highest_NQR_line_MHz": 6.42}}}, "structure": {"cell": {"a": 6.593, "b": 4.001, "c": 7.866}, "sites": [["Sc", "4c", 0.0166, 0.25, 0.1849], ["Zn", "4c", 0.1645, 0.25, 0.5773], ["Ge", "4c", 0.2702, 0.25, 0.8938]], "relaxed_in": "r²SCAN", "starting_structure": "a calculated one from the Alexandria database"}, "ground_state": {"method": "r²SCAN", "program": "dft", "energy_above_hull_meV_per_atom": 20, "magnetic_order": "none"}, "notes_on_the_results": {"notes": ["Among the atoms of Sc, Vzz lies along 2 different directions.", "At Zn and Ge, a coarser mesh of k-points may change the gradient by up to a quarter, or by 0.04 × 10²¹ V/m² where it is small.", "The remaining notes are on the crystal's structure and ground state.", "The crystal lies 20 meV per atom above another structure of this formula, one built by analogy with a form of YZnGe, in space group P6_3/mmc."]}, "run_times": {"this_property": ["r²SCAN single point with electric field gradients (12 atoms, 924 k-points): 14 s on 16 vCPUs (AMD EPYC).", "r²SCAN single point with electric field gradients (12 atoms, 420 k-points): 55 s on 4 vCPUs (Intel Xeon).", "Together these used 7.4 vCPU-minutes."]}}